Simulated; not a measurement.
{"material": "amorphous SiO₂/largely crystalline HfO₂ with an oxide layer of Ce, at 10.9×10¹⁴ cations/cm²", "family": "thinner and thicker dipole layers between amorphous silica and largely crystalline hafnia", "design": {"dopant": "Ce", "codopant": null, "share": 50, "cations": 12}, "added_cations_1e14_per_cm2": {"Ce": 10.88}, "method": "Learned potentials made this structure. NEP89 quenched the two films, and PET-MAD relaxed them, and then, with every mass set to 25 u, melted the middle of the stack at 5000 K, held it at 3200 K for 4.5 ps, cooled it to 1400 K in 9 ps and then to 100 K, and relaxed it. r²SCAN at 500 eV (PAW, Γ point, dipole correction) then relaxed it for up to 12 steps, towards 0.12 eV/Å. Atoms tagged 0 stayed where the potentials put them, and those tagged 2 moved as one body. The undoped stacks' and crystalline oxides' values were calculated beforehand in the DFT code, with the same PAW files. A threshold shift is the vacuum step of a blank, which is the same stack with a layer of HfO₂, less this stack's. The blank's layer has as many cations as this one. What HSE06 adds to the blank is taken from a blank with eight. No cell was tested for whether bonds still join the silica to the hafnia.", "check_against_measurements": "At this dose the method failed its check. With La, Al and Y, mean shifts from the blank were 0.37 V off, where predicting no shift gives 0.29, though the three came out in the measured order. From the stack with no layer, which wasn't the check's zero, they were 0.20 V off. The measured values were interpolated or scaled from other doses, and the other elements and quantities are unchecked at this one. No measured shift was compared for Ce.", "limits": "There is no silicon channel, gate metal or fixed charge, and the layer was put at the interface by hand. The potentials have no explicit long-range electrostatics. PET-MAD's energies favour large dipoles more than r²SCAN's do, so it probably exaggerates differences between layers. The slab's free faces can set its gap. The melt's height is fixed by an assumed volume for each oxide, which the added thickness mostly repeats.", "note": "This is one small glass. Its step scatters from glass to glass by 0.6 to 1.2 V, depending on the layer, so only the mean of many is a prediction. A state's shares are as the DFT code divides it among the atoms, and another division would give other shares.", "zero_of_the_shifts": "The blank only adds HfO₂ to HfO₂, which should shift nothing, yet its vacuum step lies 0.41 ± 0.05 V from that of the stack with no layer, for an unknown cause. So the zero of these shifts is unsure by about that much, and those from the blank were mostly more negative than the measured ones.", "threshold_shift_of_all_cells_V": {"mean": -0.742, "standard_error": 0.063, "cells": 125, "mean_from_the_stack_with_no_layer": -0.341}, "r2SCAN": {"vacuum_step_hafnia_less_silica_eV": -1.448, "slab_gap_eV": 1.644, "highest_filled_state_shares": {"Si": 0.0, "O": 0.91, "Hf": 0.01, "Ce": 0.08}, "lowest_empty_state_shares": {"Si": 0.0, "O": 0.04, "Hf": 0.0, "Ce": 0.95}, "threshold_shift_V": 0.185, "largest_force_left_eV_per_angstrom": 0.101, "dopants": {"Ce": {"effective_coordination_number": 5.64, "oxygen_bond_angstrom": 2.273, "share_of_its_oxygens_on_Si": 0.34, "share_of_its_oxygens_on_Hf": 0.57}}, "Si_O_Si_bridges": 41, "oxygens_on_one_Si": 14, "O_O_bonds": 0}, "structure_from_the_learned_potentials": {"cell_angstrom": [10.5, 10.5, 31.0], "elements": "Si Si O O Si O Si O Si Si O O O O O O Si O O Si O O Si O O O O O Si O O O O Si O O Si Si O O Si O Si Si O O Si Si O O O O O O Si O O O O O O O Si O O Si O Si Si O O Si O O O Hf Hf O Hf Hf O Hf Hf O O O O O O Hf O O O O O O O O O Hf Hf O O O Hf Hf O O O Hf O O O O Hf O Hf O O Hf Hf O Hf Hf Hf Hf O O O O O Hf O Hf O O O O O Hf O O O Hf Ce Ce O O O Ce Ce O O O O O O O O Ce O Ce O O O Ce O O O O Ce O O Ce Ce O O O Ce Ce", "tags": "101011110001111000100001101100000001100111100011101010011100011000010001112212221112122122111221222121121112122221211122121121211122221121211122111111111111111111111111111111111111", "positions_angstrom": [[0.73, 0.645, 12.337], [3.743, 7.962, 6.139], [0.854, 4.297, 11.963], [6.683, 7.696, 8.034], [0.124, 3.348, 13.04], [0.816, 10.141, 8.959], [5.382, 9.845, 12.257], [2.674, 5.611, 9.207], [7.82, 4.75, 7.192], [2.595, 2.684, 7.469], [5.491, 1.182, 6.306], [2.809, 9.132, 18.524], [3.336, 9.349, 21.392], [6.774, 3.664, 14.145], [5.625, 9.95, 10.624], [7.615, 5.301, 8.711], [2.109, 6.927, 8.449], [10.08, 1.79, 8.305], [6.257, 6.711, 10.495], [6.416, 6.373, 8.919], [4.412, 10.348, 8.268], [3.906, 3.559, 7.788], [4.159, 0.345, 6.731], [6.682, 9.355, 13.056], [7.331, 4.64, 11.714], [9.396, 4.462, 7.029], [1.106, 1.994, 13.173], [2.362, 7.217, 11.965], [6.806, 7.455, 6.422], [1.114, 6.364, 7.317], [6.284, 1.548, 8.802], [2.072, 2.208, 8.905], [2.573, 7.153, 5.287], [4.028, 4.717, 8.909], [5.128, 5.672, 8.256], [0.437, 1.274, 10.864], [10.485, 8.761, 9.331], [6.64, 1.864, 7.237], [7.368, 5.939, 6.167], [4.14, 3.208, 12.746], [2.554, 8.561, 12.836], [0.244, 3.895, 14.557], [9.773, 0.025, 14.875], [9.496, 8.738, 6.494], [3.752, 9.564, 5.839], [1.523, 3.654, 6.795], [7.475, 3.356, 12.704], [0.77, 1.234, 9.278], [4.352, 4.327, 10.416], [0.493, 5.216, 5.099], [6.567, 2.24, 11.93], [6.892, 3.44, 6.959], [4.362, 1.642, 10.471], [9.544, 8.254, 8.056], [1.056, 6.641, 5.725], [1.229, 7.725, 9.505], [9.626, 8.812, 10.685], [9.883, 0.122, 13.158], [3.296, 7.754, 7.704], [2.926, 1.389, 6.578], [8.011, 1.134, 6.839], [8.797, 0.971, 15.73], [4.939, 2.062, 11.949], [10.473, 7.84, 5.542], [5.292, 7.533, 5.807], [9.605, 1.288, 6.811], [10.063, 10.273, 6.429], [5.174, 0.59, 9.529], [0.107, 3.94, 6.091], [7.954, 8.522, 5.952], [10.096, 2.412, 5.703], [6.464, 5.966, 11.934], [8.645, 9.484, 22.04], [0.744, 0.498, 20.148], [1.912, 4.095, 24.084], [8.631, 0.594, 25.466], [9.778, 0.656, 21.723], [4.63, 7.6, 23.89], [3.384, 0.596, 25.475], [6.045, 2.346, 24.365], [4.742, 0.712, 12.832], [7.216, 9.367, 20.615], [4.744, 4.306, 14.429], [9.882, 4.098, 23.879], [8.556, 2.279, 22.065], [9.881, 0.597, 23.883], [4.68, 2.35, 25.842], [5.817, 9.328, 22.281], [4.63, 0.6, 23.887], [0.798, 5.846, 24.365], [6.875, 8.14, 16.165], [9.345, 8.964, 14.953], [0.787, 0.407, 15.361], [9.879, 7.598, 23.88], [1.911, 7.598, 24.085], [0.781, 7.517, 16.632], [9.929, 2.349, 25.84], [7.489, 9.347, 25.889], [7.488, 5.842, 25.894], [4.451, 7.622, 21.818], [6.045, 9.346, 24.367], [9.541, 2.889, 19.692], [9.062, 2.981, 12.74], [2.238, 2.347, 25.901], [6.8, 5.959, 20.23], [1.75, 2.27, 19.903], [5.544, 4.263, 20.192], [2.239, 9.347, 25.9], [0.653, 9.334, 22.211], [3.383, 7.597, 25.477], [7.16, 0.596, 24.074], [4.63, 4.104, 23.89], [1.91, 0.597, 24.087], [3.448, 2.446, 18.871], [0.798, 2.346, 24.369], [5.676, 2.335, 22.218], [1.693, 9.235, 20.179], [5.758, 5.978, 22.19], [9.93, 9.343, 25.84], [8.634, 7.593, 25.466], [4.783, 1.926, 17.536], [7.487, 2.344, 25.888], [4.553, 0.594, 21.78], [9.856, 7.68, 21.751], [0.797, 9.346, 24.368], [10.498, 4.338, 18.32], [7.161, 4.096, 24.075], [3.194, 6.135, 21.499], [5.673, 5.72, 15.512], [5.468, 0.09, 17.396], [7.157, 7.594, 24.082], [3.383, 4.096, 25.476], [9.929, 5.844, 25.837], [8.633, 4.094, 25.464], [8.124, 4.634, 20.951], [0.869, 2.235, 17.942], [4.68, 5.847, 25.851], [4.203, 8.334, 16.094], [2.237, 5.847, 25.896], [9.937, 3.958, 21.629], [0.132, 5.829, 22.217], [9.375, 5.93, 18.439], [4.682, 9.349, 25.846], [6.043, 5.844, 24.373], [4.083, 4.212, 21.651], [2.08, 9.356, 16.459], [3.02, 0.944, 16.525], [7.313, 6.866, 12.986], [5.056, 5.819, 12.765], [7.177, 2.531, 20.401], [7.515, 4.769, 16.664], [9.118, 3.446, 17.112], [10.203, 9.829, 17.68], [2.842, 5.076, 14.152], [8.429, 0.536, 20.075], [3.144, 1.968, 21.399], [10.241, 6.877, 13.246], [0.607, 2.321, 22.165], [1.125, 4.157, 20.15], [5.683, 7.681, 14.562], [2.086, 8.295, 14.356], [2.837, 5.147, 11.846], [5.811, 0.461, 20.259], [6.624, 2.652, 18.116], [6.692, 6.015, 18.22], [1.815, 2.587, 15.919], [5.564, 7.77, 20.136], [4.287, 3.143, 15.981], [1.81, 9.935, 12.279], [0.355, 7.85, 20.034], [9.115, 7.85, 17.309], [1.326, 4.601, 16.812], [7.558, 8.953, 18.629], [8.955, 8.334, 12.733], [0.754, 6.103, 14.991], [8.982, 6.116, 15.825], [4.208, 8.774, 12.745], [8.071, 7.397, 20.877], [9.225, 1.185, 17.876], [5.454, 8.624, 17.842]]}, "structure_after_r2SCAN": {"cell_angstrom": [10.5, 10.5, 31.0], "elements": "Si Si O O Si O Si O Si Si O O O O O O Si O O Si O O Si O O O O O Si O O O O Si O O Si Si O O Si O Si Si O O Si Si O O O O O O Si O O O O O O O Si O O Si O Si Si O O Si O O O Hf Hf O Hf Hf O Hf Hf O O O O O O Hf O O O O O O O O O Hf Hf O O O Hf Hf O O O Hf O O O O Hf O Hf O O Hf Hf O Hf Hf Hf Hf O O O O O Hf O Hf O O O O O Hf O O O Hf Ce Ce O O O Ce Ce O O O O O O O O Ce O Ce O O O Ce O O O O Ce O O Ce Ce O O O Ce Ce", "tags": "101011110001111000100001101100000001100111100011101010011100011000010001112212221112122122111221222121121112122221211122121121211122221121211122111111111111111111111111111111111111", "positions_angstrom": [[0.843, 0.723, 12.283], [3.743, 7.962, 6.139], [0.942, 4.398, 11.872], [6.683, 7.696, 8.034], [0.237, 3.439, 12.948], [0.859, 10.142, 8.909], [5.522, 9.906, 12.217], [2.684, 5.613, 9.213], [7.82, 4.75, 7.192], [2.595, 2.684, 7.469], [5.491, 1.182, 6.306], [3.054, 9.321, 18.407], [3.564, 9.715, 21.22], [6.908, 3.714, 14.02], [5.708, 9.973, 10.59], [7.615, 5.301, 8.711], [2.109, 6.927, 8.449], [10.08, 1.79, 8.305], [6.292, 6.769, 10.479], [6.416, 6.373, 8.919], [4.412, 10.348, 8.268], [3.906, 3.559, 7.788], [4.159, 0.345, 6.731], [6.831, 9.406, 12.997], [7.466, 4.704, 11.614], [9.396, 4.462, 7.029], [1.253, 2.1, 13.054], [2.508, 7.309, 11.886], [6.806, 7.455, 6.422], [1.114, 6.364, 7.317], [6.284, 1.548, 8.802], [2.072, 2.208, 8.905], [2.573, 7.153, 5.287], [4.028, 4.717, 8.909], [5.128, 5.672, 8.256], [0.448, 1.279, 10.821], [10.51, 8.781, 9.302], [6.64, 1.864, 7.237], [7.368, 5.939, 6.167], [4.254, 3.238, 12.742], [2.684, 8.644, 12.759], [0.388, 3.998, 14.456], [9.968, 0.142, 14.842], [9.496, 8.738, 6.494], [3.752, 9.564, 5.839], [1.523, 3.654, 6.795], [7.602, 3.4, 12.578], [0.782, 1.228, 9.243], [4.407, 4.315, 10.399], [0.493, 5.216, 5.099], [6.662, 2.319, 11.796], [6.892, 3.44, 6.959], [4.373, 1.629, 10.484], [9.544, 8.254, 8.056], [1.056, 6.641, 5.725], [1.23, 7.726, 9.501], [9.682, 8.903, 10.67], [10.014, 0.226, 13.138], [3.296, 7.754, 7.704], [2.926, 1.389, 6.578], [8.011, 1.134, 6.839], [8.948, 1.027, 15.71], [5.039, 2.11, 11.905], [10.473, 7.84, 5.542], [5.292, 7.533, 5.807], [9.605, 1.288, 6.811], [10.063, 10.273, 6.429], [5.183, 0.594, 9.515], [0.107, 3.94, 6.091], [7.954, 8.522, 5.952], [10.096, 2.412, 5.703], [6.601, 6.02, 11.885], [8.869, 9.821, 21.865], [0.956, 0.791, 19.981], [2.145, 4.44, 23.905], [8.864, 0.939, 25.287], [9.994, 0.996, 21.562], [4.863, 7.945, 23.712], [3.618, 0.942, 25.297], [6.279, 2.691, 24.186], [4.934, 0.776, 12.831], [7.455, 9.707, 20.441], [4.939, 4.389, 14.352], [10.115, 4.444, 23.701], [8.787, 2.614, 21.909], [10.114, 0.942, 23.705], [4.914, 2.695, 25.663], [6.051, 9.688, 22.1], [4.864, 0.945, 23.709], [1.031, 6.192, 24.187], [7.1, 8.26, 15.999], [9.65, 9.059, 14.958], [0.961, 0.625, 15.295], [10.113, 7.943, 23.702], [2.144, 7.944, 23.907], [1.029, 7.636, 16.597], [10.162, 2.694, 25.661], [7.722, 9.692, 25.711], [7.721, 6.187, 25.716], [4.68, 7.997, 21.648], [6.279, 9.692, 24.189], [9.894, 3.17, 19.598], [9.184, 3.022, 12.653], [2.471, 2.692, 25.722], [7.037, 6.284, 20.122], [1.969, 2.555, 19.832], [5.758, 4.602, 20.047], [2.472, 9.692, 25.721], [0.888, 9.65, 22.031], [3.616, 7.942, 25.299], [7.393, 0.941, 23.895], [4.864, 4.449, 23.711], [2.144, 0.942, 23.909], [3.687, 2.523, 18.81], [1.031, 2.691, 24.19], [5.919, 2.673, 22.038], [1.9, 9.527, 20.016], [5.988, 6.337, 22.019], [10.163, 9.688, 25.661], [8.868, 7.938, 25.288], [4.978, 2.054, 17.436], [7.72, 2.689, 25.71], [4.777, 0.948, 21.61], [10.086, 8.004, 21.59], [1.03, 9.691, 24.19], [10.771, 4.564, 18.172], [7.394, 4.442, 23.896], [3.435, 6.518, 21.292], [5.87, 5.778, 15.465], [5.717, 0.255, 17.274], [7.39, 7.94, 23.903], [3.616, 4.441, 25.298], [10.162, 6.189, 25.658], [8.867, 4.439, 25.286], [8.361, 4.935, 20.765], [1.15, 2.472, 17.81], [4.913, 6.192, 25.673], [4.406, 8.478, 15.964], [2.47, 6.192, 25.718], [10.17, 4.29, 21.466], [0.366, 6.159, 22.041], [9.595, 6.103, 18.366], [4.915, 9.694, 25.667], [6.276, 6.189, 24.194], [4.283, 4.569, 21.496], [2.286, 9.49, 16.363], [3.225, 1.09, 16.414], [7.467, 6.92, 12.916], [5.206, 5.864, 12.728], [7.373, 2.855, 20.234], [7.716, 4.951, 16.612], [9.35, 3.604, 17.054], [10.608, 9.98, 17.61], [3.008, 5.146, 14.096], [8.663, 0.872, 19.894], [3.381, 2.369, 21.33], [10.4, 6.965, 13.15], [0.857, 2.647, 21.982], [1.449, 4.477, 19.972], [5.821, 7.758, 14.463], [2.223, 8.383, 14.28], [2.943, 5.203, 11.82], [6.05, 0.824, 20.089], [6.743, 3.007, 17.959], [6.939, 6.384, 18.114], [2.057, 2.741, 15.741], [5.817, 8.128, 19.982], [4.42, 3.274, 15.903], [1.937, 10.024, 12.218], [0.563, 8.145, 19.866], [9.387, 8.045, 17.265], [1.571, 4.791, 16.641], [7.855, 9.243, 18.468], [9.094, 8.425, 12.727], [0.946, 6.239, 14.906], [9.216, 6.251, 15.765], [4.34, 8.851, 12.702], [8.312, 7.727, 20.715], [9.621, 1.37, 17.791], [5.74, 8.758, 17.689]]}, "run_times": ["melt and quench of 2 cells with the learned potential PET-MAD, 64 runs (180 atoms): 2,544 to 5,465 s each on 4 vCPUs (AMD EPYC, Intel Xeon).", "r²SCAN relaxation, 127 runs (180 atoms): 558 to 12,392 s each on 16 vCPUs (AMD EPYC, Intel Xeon).", "HSE06 single point, 4 runs (180 atoms): 775 to 987 s each on 16 vCPUs (AMD EPYC, Intel Xeon)."]}